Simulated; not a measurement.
{"formula": "SnNb2O6", "space_group": "C2/c", "property": "relaxed structure and formation energy", "method": {"name": "r²SCAN", "program": "dft", "known_error": "On oxides and halides in our tests, it missed measured formation enthalpies by 0.07 eV per atom and volumes by 1% on average. Its competing phases and elements may have used one too. Put on one zero, their energies agreed within 0.13 meV per atom in nine of ten, but about one magnetic run in fifty ended in another state."}, "notes": ["A learned potential took the relaxation's first steps, and DFT finished it. No distortion of lower symmetry was looked for, except any that an order of spins or orbitals brings, so the crystal may be unstable against one.", "The values with spin–orbit coupling rest on a further run, with no atom moved. All the others leave it out.", "The hull is built from a list of measured and predicted phases of these elements, in the same method. Most of those were relaxed by a learned potential and then loosely by DFT, which in a few left the potential's cell as it was.", "In our tests the cohesive energies of 22 transition metals missed by 0.4 eV per atom on average, and a compound carries its elements' errors in proportion.", "A label such as O1 counts that element's sites, in the structure's order.", "The formation energy is relative to grey Sn, bcc Nb and O₂ molecules.", "The gap in r²SCAN is typically 20 to 30% too narrow, by our tests."], "values": {"formation_energy_eV_per_atom": -2.587, "energy_above_hull_meV_per_atom": 0, "cohesive_energy_eV_per_atom": 6.27, "band_gap_eV": 1.93, "gap_is_direct": false, "least_direct_gap_eV": 2.04, "density_g_per_cm3": 5.67, "volume_Å3_per_atom": 13.03, "magnetic_order": "none", "formation_energy_with_spin_orbit_eV_per_atom": -2.584, "band_gap_with_spin_orbit_eV": 1.93, "least_direct_gap_with_spin_orbit_eV": 2.03, "dimensions_of_bonding": 3, "is_polar": false, "nearest_neighbours_Å": {"Nb–O": 1.84, "Sn–O": 2.16}, "neighbours": {"Sn": "4 O (2 at 2.16 and 2 at 2.37 Å) [SnO₄, all to one side, with angles of 76, 79, 91 and 145°]", "Nb": "6 O at 1.84 to 2.20 Å [NbO₆ octahedron, uneven bonds, angles 76 to 101°]", "O1": "1 Nb at 1.89 Å and 2 Sn at 2.16 and 2.37 Å", "O2": "2 Nb at 1.84 and 2.06 Å (151° apart)", "O3": "3 Nb (1 at 1.95, 1 at 2.15 and 1 at 2.20 Å)"}, "shortest_distances_of_other_pairs_Å": {"Nb–Nb": 3.41, "Sn–Sn": 3.57, "Sn–Nb": 3.72}, "lowest_mixture_of_other_formulas": [{"formula": "Nb2O5", "space_group": "C2/c", "share_of_atoms": 0.778, "formation_energy_eV_per_atom": -2.889, "structure_is_from": "the Materials Project"}, {"formula": "SnO2", "space_group": "P4_2/mnm", "share_of_atoms": 0.167, "formation_energy_eV_per_atom": -1.869, "structure_is_from": "the Materials Project"}, {"formula": "Sn", "share_of_atoms": 0.056}], "energy_above_that_mixture_meV_per_atom": -29}, "measured": ["Measured at an unlisted temperature: a = 17.093 Å, b = 4.877 Å, c = 5.558 Å and β = 90.85° (Ercit and Černý, The Canadian Mineralogist 26, 899, 1988; COD 9004194). The relaxed volume is 1.2% larger. In the measured cell, the relaxed fractional coordinates put every atom within 0.07 Å of its measured place.", "The measured optical gap is about 2.33 eV, with about 2.45 eV in most powders from a flux, at an unstated temperature, by diffuse reflectance, taken here to be of the form with space group C2/c (Noureldine et al., Physical Chemistry Chemical Physics, 2014).", "Measured: optical gap 2.3 eV (powder, diffuse reflectance).", "Measured: volume 12.87 Å³/atom (diffraction)."], "structure": {"cell": {"a": 17.168, "b": 4.892, "c": 5.586, "beta": 91.4}, "sites": [["Sn", "4e", 0, 0.2273, 0.25], ["Nb", "8f", 0.1699, 0.2407, 0.6749], ["O", "8f", 0.0729, 0.0804, 0.5931], ["O", "8f", 0.1435, 0.4605, 0.9267], ["O", "8f", 0.2192, 0.0607, 0.3508]], "relaxed_in": "r²SCAN", "before_relaxation": {"source": "a measured one from the Crystallography Open Database", "space_group": "C2/c", "cell": {"a": 17.093, "b": 4.877, "c": 5.558, "beta": 90.85}, "sites": [["Sn", "4e", 0, 0.2405, 0.25], ["Nb", "8f", 0.1699, 0.2419, 0.6723], ["O", "8f", 0.0731, 0.0799, 0.5987], ["O", "8f", 0.1426, 0.4581, 0.9308], ["O", "8f", 0.2192, 0.0632, 0.3527]]}}, "notes_on_the_results": {"notes": ["Through its 4 O, Sn shares edges with 2 Sn, and corners with 4 Nb. Through its 6 O, Nb shares an edge with 1 Nb, and corners with 2 Sn and 6 Nb (Nb–O–Nb 123 to 151°).", "Another structure of this formula, one built by analogy with a form of PbNb₂O₆, in space group R3, lies 29 meV per atom above the crystal.", "The relaxed crystal is itself among the listed phases, one from the Materials Project, and the Materials Project or the COD lists a sample in its space group.", "No moments survive from a start with parallel spins.", "The band gap is indirect, from the zone-boundary point k = (1, 0, 0) to a point near k = (0.98, 0.27, −0.14). The least direct gap lies at a point near k = (0.99, 0.21, 0.05). Here k is in the reciprocal axes of the conventional cell."]}, "run_times": {"relaxation_and_ground_state": ["r²SCAN single point (18 atoms, 36 k-points, spin-polarised): 3 s on one H100 GPU.", "r²SCAN single point, 2 runs (18 atoms): 8 s (32 k-points) and 18 s (196 k-points) on 4 vCPUs (Intel Xeon 6975P-C).", "r²SCAN relaxation (18 atoms, 36 k-points, 7 steps): 15 s on 4 vCPUs (AMD EPYC 9R45).", "r²SCAN single point with band energies (18 atoms, 36 k-points, bands at 94 k-points): 8 s on 16 vCPUs (Intel Xeon).", "r²SCAN single point with band energies (18 atoms, 36 k-points, bands at 38 k-points): 13 s on 4 vCPUs (Intel Xeon 6975P-C).", "r²SCAN+SOC single point with band energies (18 atoms, 32 k-points, bands at 14 k-points): 31 s on 4 vCPUs (Intel Xeon 6975P-C).", "Together these used 7.8 vCPU-minutes and 3 s of an H100."]}}